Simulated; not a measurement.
{"formula": "PrBi2O4I", "space_group": "P4/mmm", "property": "dielectric response", "method": {"name": "r²SCAN perturbation theory, at 0 K", "program": "our DFT code", "known_error": "In our tests of r²SCAN on salts of Pb or Bi, without spin–orbit coupling, the static permittivity was typically 17% from the measured one and up to 68% (12 crystals), and no electronic permittivity under 10 was compared with a measurement, but no tested crystal had 4f in the core."}, "notes": ["The indices and the reflectance, at normal incidence, hold well below the gap and above the vibrations, and the polarisability is by Clausius and Mossotti's relation. A single permittivity is a mean over directions, and the single index and the reflectance follow from the mean electronic permittivity. The principal indices are listed lowest first, and the birefringence is their spread.", "Tensors have x along a and y in the plane of a and b, and a Born tensor is that of the atom at its site's listed position, with a row for each direction of the field.", "The listed frequencies are harmonic, at Γ and transverse, with each degenerate set given once. Stability away from Γ wasn't calculated.", "The remaining notes are on the crystal's structure and ground state.", "Pr is calculated as trivalent, with its 4f electrons held in the core, so their moment and levels are left out. Its PAW file is pslibrary's, regenerated with an added f projector that was set by agreement with VASP.", "Pr's filled 4f level can really lie above the anions' bands, and narrow the gap greatly.", "The gap in r²SCAN is typically 20 to 30% too narrow, by our tests.", "With spin–orbit coupling a gap in r²SCAN is usually too narrow, so it needn't be nearer the real one than the gap without.", "The ground state's values with spin–orbit coupling are our DFT code's without it, plus the changes that VASP finds in r²SCAN, since our DFT code can't add it with our PAW files that hold 4f electrons in the core."], "caution": "The crystal's structure or ground state is in some doubt; see the notes after the results.", "values": {"static_permittivity": 31.9, "electronic_permittivity": 6.08, "ionic_permittivity": 25.9, "refractive_index": 2.47, "principal_refractive_indices": [2.308, 2.54, 2.54], "birefringence": 0.232, "reflectance_below_the_gap": 0.179, "electronic_polarisability_Å3_per_formula_unit": 23.4, "static_permittivity_tensor": [[39.7, 0, 0], [0, 39.7, 0], [0, 0, 16.3]], "electronic_permittivity_tensor": [[6.45, 0, 0], [0, 6.45, 0], [0, 0, 5.33]], "born_charges_e": [{"site": "Pr", "mean": 4.48, "tensor": [[3.8, 0, 0], [0, 3.8, 0], [0, 0, 5.82]]}, {"site": "Bi", "mean": 4.6, "tensor": [[5.46, 0, 0], [0, 5.46, 0], [0, 0, 2.89]]}, {"site": "O", "mean": -2.95, "tensor": [[-4.15, 0, 0], [0, -2.26, 0], [0, 0, -2.45]]}, {"site": "I", "mean": -1.87, "tensor": [[-1.9, 0, 0], [0, -1.9, 0], [0, 0, -1.81]]}], "infrared_active_frequencies_cm-1": [50, 67, 105, 197, 251, 393, 417], "permittivity_that_each_adds": [10.7, 2.44, 1.85, 0.04, 9.41, 1.18, 0.19], "other_optical_frequencies_cm-1": [56, 114, 253, 300, 396, 434, 510], "highest_polar_longitudinal_frequency_cm-1": 509}, "structure": {"cell": {"a": 3.993, "c": 9.766}, "sites": [["Pr", "1a", 0, 0, 0], ["Bi", "2h", 0.5, 0.5, 0.2598], ["O", "4i", 0, 0.5, 0.1519], ["I", "1b", 0, 0, 0.5]], "relaxed_in": "r²SCAN", "starting_structure": "a measured one from the Crystallography Open Database"}, "ground_state": {"method": "r²SCAN", "program": "our DFT code", "energy_above_hull_meV_per_atom": 0, "magnetic_order_without_4f_moments": "none"}, "notes_on_the_results": {"notes": ["Of the 25.9 that the ions add to the mean permittivity, 10.7 comes from the vibration at 50 cm⁻¹ (kinetic energy 81% I and 17% Bi), 9.41 from that at 251 cm⁻¹ (87% O and 11% Pr) and 2.44 from that at 67 cm⁻¹ (82% I). The polar vibrations' mean frequency, weighted by what each adds and taken over inverse squares, is 71 cm⁻¹.", "The lowest optical vibration's kinetic energy is 81% I and 17% Bi, and the highest one's 96% O.", "The structure's symmetry forbids piezoelectricity.", "The remaining notes are on the crystal's structure and ground state.", "The ground state's band edges weren't searched for again with spin–orbit coupling, so its gap with that may be too wide."]}, "run_times": {"this_property": ["Our DFT code, r²SCAN DFPT Γ-point phonons, permittivity and Born charges with their ground state (8 atoms, 100 k-points, 400-point k-mesh for the field's response in a reduced basis, 864-point k-mesh for the sum of the electric susceptibility): 2.5 min on 16 vCPUs (AMD EPYC)."]}}